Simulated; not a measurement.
{"material": "Pm-3m NdB₆(111) on Pm-3m PaIr₃(111)", "family": "joints between two conductors", "design": {"substrate": "PaIr3", "film": "NdB6", "fit": 1}, "method": "One abrupt interface between two stoichiometric slabs in vacuum, at 0 K, with the film strained to the substrate. Indices are on the axes of each space group's standard setting. Each crystal was relaxed beforehand in r²SCAN+rVV10 in VASP. The learned potential PET-MAD ranked its faces and endings, and with D3 chose the arrangement, and but for magnetic metals and some other magnets set the film's thinning and inner displacements and each slab's far face, which DFT holds as they are. r²SCAN+rVV10 in our DFT code (PAW, 480 eV, dipole correction) relaxed up to 6 Å on each side of the interface, and the same atoms of each slab alone, for up to three pairs of endings. The values are those of the pair with the highest work of separation less the cost of its two cuts, which is the potential's less what the bare slabs gain in DFT.", "check_against_measurements": {"summary": "The works were compared with published values for 30 pairs. The 6 pairs of solid elements, whose values rest on estimated surface energies, were 0.27 J/m² off (root mean square), but the 24 of a metal on a carbide, nitride or boride, mostly measured as liquid drops and then raised by 28% (the median by which the solid metals' calculated surface energies exceed their liquids' measured surface tensions), were 1.3 J/m² too high on average, and their differences hardly beat predicting none (1.15 against 1.26 J/m²). The work functions of 41 faces, nearly all of elements, were 0.31 eV off, and 0.11 eV too low on average. Works between other compounds, and the distance, are unchecked. About a fifth of the library was added after this comparison: most of its magnets, ordered alloys and semimetals, every crystal of over 24 atoms, and those with Pr, Nd or a noble gas.", "properties": {"work of separation": {"bar": "missed, with an error in a change of 1.18 J/m², against a bar of 0.45 and 1.44 for predicting no change", "least_change_taken_as_resolved": "1.45 J/m²"}, "contact potential": {"bar": "missed, with an error in a change of 0.41 eV, against a bar of 0.30 and 0.82 for predicting no change", "least_change_taken_as_resolved": "0.45 eV"}}}, "warnings": ["The 4f electrons of Nd are held in the core, as for a trivalent atom, by pslibrary's PAW files with an added f projector that was set by agreement with VASP.", "Nothing tests how far the two crystals would react in time, or whether this interface could be grown. Other faces, endings or oxygen contents can give very different values."], "substrate": {"formula": "PaIr3", "space_group": "Pm-3m", "lattice_lengths_A": [4.049, 4.049, 4.049], "face": "(111)", "cells_in_the_ending": 1, "outer_planes_before_relaxing": "PaIr₃, PaIr₃ at 2.3 Å", "on_the_relaxed_bare_face": "each element's outermost atom lies at a depth of 0.0 Å for Pa and 0.2 Å for Ir", "bare_work_function_eV": 4.46}, "film": {"formula": "NdB6", "space_group": "Pm-3m", "lattice_lengths_A": [4.124, 4.124, 4.124], "face": "(111)", "cells_in_the_ending": 1, "outer_planes_before_relaxing": "B₃, Nd at 0.5 Å, B₃ at 1.0 Å, B₃ at 2.4 Å", "on_the_relaxed_bare_face": "each element's outermost atom lies at a depth of 0.0 Å for B and 0.6 Å for Nd", "note": "The lattice lengths are the unstrained crystal's, and the bare levels the strained film's.", "bare_work_function_eV": 4.23}, "fit": "1 cell of NdB₆(111) on 1 of PaIr₃(111), with [01-1] along [10-1], in 28.4 Å² and 55 atoms; the film is strained by −1.8% and −1.8% in the plane and +1.2% along its normal", "values": {"work_of_separation_J_per_m2": 4.93, "shortest_distance_across_A": 2.24, "contact_potential_eV": -0.23}, "standard_errors": {}, "definitions": {"work_of_separation_J_per_m2": "The energy to part the interface into two relaxed slabs, with the film still strained.", "shortest_distance_across_A": "The shortest distance between an atom of the substrate and one of the film.", "contact_potential_eV": "The film's work function less the substrate's, on the bare faces that join."}, "search": ["the learned potential PET-MAD, with D3's dispersion, relaxed 32 placings, and has a work of separation of 4.68 J/m² for this one", "PaIr₃ ends, before relaxing and in one cell of its face, in PaIr₃, PaIr₃ at 2.3 Å", "NdB₆ ends, before relaxing and in one cell of its face, in B₃, Nd at 0.5 Å, B₃ at 1.0 Å, B₃ at 2.4 Å", "the potential has no spin, and was given La in place of Nd"], "other_endings": [], "bonding": "shortest distance across 2.24 Å (B–Ir, the film's atom first); contacts within 1.17 times their covalent radii and 0.7 Å of both atoms' shortest: B–Ir 21.1 per nm² at 2.24 Å, B–Pa 21.1 per nm² at 2.77–2.90 Å", "structure": {"cell_A": [[5.727, 0.0, 0.0], [-2.863, 4.959, 0.0], [0.0, 0.0, 35.84]], "symbols": "Pa Ir Ir Ir Pa Ir Ir Ir Pa Ir Ir Ir Pa Ir Ir Ir Pa Ir Ir Ir B B B Nd B B B B B B Nd B B B B B B Nd B B B B B B Nd B B B B B B Nd B B B", "substrate_atoms": 20, "positions_from_the_learned_potential_A": [[-0.01, 3.29, 6.95], [4.29, 0.82, 7.02], [2.86, 3.29, 7.03], [1.44, 0.83, 7.02], [2.86, 4.95, 9.25], [1.42, 2.48, 9.36], [-0.0, 4.94, 9.36], [-1.42, 2.49, 9.36], [2.86, 1.65, 11.68], [-1.43, 4.13, 11.68], [0.0, 1.65, 11.68], [1.43, 4.13, 11.68], [0.0, 3.31, 14.01], [4.31, 0.82, 14.05], [2.86, 3.32, 14.05], [1.42, 0.82, 14.05], [0.01, 0.0, 16.47], [1.46, 2.47, 16.4], [2.87, 0.03, 16.4], [4.27, 2.47, 16.4], [2.87, 2.58, 28.89], [2.07, 1.19, 28.88], [3.67, 1.19, 28.89], [0.0, 3.3, 28.45], [2.87, 3.98, 28.09], [0.85, 0.49, 28.09], [4.88, 0.49, 28.1], [-0.0, 0.99, 26.61], [2.01, 4.46, 26.62], [-2.0, 4.47, 26.61], [2.87, 1.65, 26.09], [-0.0, 2.3, 25.61], [0.87, 3.8, 25.61], [-0.86, 3.81, 25.61], [0.01, 4.3, 24.17], [-0.87, 2.81, 24.17], [0.87, 2.8, 24.17], [0.0, 0.0, 23.64], [2.87, 0.65, 23.15], [3.73, 2.16, 23.15], [2.0, 2.15, 23.15], [2.86, 2.66, 21.72], [2.0, 1.15, 21.72], [3.74, 1.15, 21.72], [0.01, 3.3, 21.12], [2.87, 3.96, 20.69], [0.87, 0.5, 20.69], [4.86, 0.5, 20.69], [0.0, 1.02, 19.23], [1.98, 4.45, 19.23], [-1.98, 4.45, 19.23], [2.86, 1.66, 18.95], [0.0, 2.29, 18.09], [0.89, 3.82, 18.09], [-0.88, 3.82, 18.09]], "relaxed_positions_A": [[-0.01, 3.29, 6.95], [4.29, 0.82, 7.02], [2.86, 3.29, 7.03], [1.44, 0.83, 7.02], [2.86, 4.95, 9.25], [1.42, 2.48, 9.36], [-0.0, 4.94, 9.36], [-1.42, 2.49, 9.36], [2.86, 1.65, 11.68], [-1.43, 4.13, 11.68], [0.0, 1.65, 11.68], [1.43, 4.13, 11.68], [0.0, 3.3, 13.96], [4.31, 0.82, 14.04], [2.87, 3.31, 14.04], [1.43, 0.82, 14.04], [0.0, -0.0, 16.49], [1.44, 2.48, 16.33], [2.87, -0.0, 16.33], [4.3, 2.48, 16.33], [2.88, 2.57, 28.8], [2.08, 1.19, 28.79], [3.67, 1.19, 28.79], [0.01, 3.3, 28.36], [2.88, 3.98, 28.0], [0.86, 0.49, 28.0], [4.89, 0.48, 28.0], [0.01, 0.99, 26.52], [2.01, 4.46, 26.52], [-1.99, 4.46, 26.52], [2.88, 1.65, 25.99], [0.0, 2.3, 25.52], [0.88, 3.8, 25.52], [-0.86, 3.81, 25.51], [0.02, 4.3, 24.07], [-0.86, 2.81, 24.07], [0.87, 2.79, 24.07], [0.01, -0.0, 23.54], [2.88, 0.64, 23.07], [3.74, 2.16, 23.07], [2.0, 2.15, 23.07], [2.87, 2.66, 21.65], [2.0, 1.14, 21.65], [3.75, 1.15, 21.65], [0.01, 3.3, 21.02], [2.87, 3.95, 20.62], [0.88, 0.5, 20.62], [4.86, 0.5, 20.62], [0.01, 1.03, 19.19], [1.97, 4.44, 19.19], [-1.96, 4.44, 19.19], [2.87, 1.65, 18.89], [0.01, 2.28, 18.05], [0.89, 3.82, 18.05], [-0.88, 3.81, 18.05]], "largest_force_eV_per_A": 0.042}, "run_times": ["structure search with the learned potential PET-MAD and D3 (55 atoms): 143 s on 16 vCPUs (AMD EPYC).", "r²SCAN+rVV10 relaxation of a slab in our DFT code, 2 runs (20 to 55 atoms): 163 to 506 s each on 16 vCPUs (Intel Xeon).", "r²SCAN+rVV10 single point of a slab in our DFT code, 2 runs (20 to 55 atoms): 152 to 196 s each on 16 vCPUs (Intel Xeon).", "r²SCAN+rVV10 relaxation of a slab in our DFT code (35 atoms): 66 s on 16 vCPUs (Intel Xeon).", "r²SCAN+rVV10 single point of a slab in our DFT code (35 atoms): 41 s on 16 vCPUs (Intel Xeon)."]}